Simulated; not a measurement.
{"formula": "Sr2AgP", "space_group": "R-3m", "property": "band gap", "method": {"name": "HSE06, without phonons or spin–orbit coupling, but for the values that name the coupling", "program": "dft", "known_error": "In our tests on 80 compounds of Cu or Ag, HSE06 missed the measured gap by 0.35 eV on average, and was usually too narrow."}, "notes": ["HSE06's band edges were sought on its k-mesh, at points where the ground state's bands lie at or near their edges, and where its own levels pointed to a narrower gap. So a place that symmetry doesn't fix is usually taken from those bands, and is only rough.", "Coordinates of k are in the reciprocal axes of the conventional cell."], "values": {"band_gap_eV": 0.99, "gap_type": "indirect", "valence_top_at": "near k = (0, 0.17, 1.33)", "conduction_bottom_at": "zone-boundary point k = (0.5, 0, 0.5)", "least_direct_gap_eV": 1.08, "least_direct_gap_at": "zone-boundary point k = (0.5, 0, 0.5)", "band_gap_with_spin_orbit_eV": 0.98}, "structure": {"cell": {"a": 4.49, "c": 22.198}, "sites": [["Sr", "6c", 0, 0, 0.2356], ["Ag", "3a", 0, 0, 0], ["P", "3b", 0, 0, 0.5]], "relaxed_in": "r²SCAN+rVV10", "starting_structure": "a calculated one from the Alexandria database"}, "ground_state": {"method": "r²SCAN+rVV10", "program": "dft", "energy_above_hull_meV_per_atom": 147, "band_gap_eV": 0.72, "magnetic_order": "none"}, "notes_on_the_results": {"notes": ["The gap with spin–orbit coupling is HSE06's, less the 0.01 eV that the coupling takes from the gap in r²SCAN on this structure."]}, "run_times": {"this_property": ["HSE06 single point with band energies (4 atoms, 108 k-points, bands at 3 k-points): 12 s on 16 vCPUs (AMD EPYC).", "r²SCAN single point, 2 runs (4 atoms): 4 s (64 k-points) and 5 s (338 k-points) on 4 vCPUs (AMD EPYC).", "r²SCAN single point with band energies, 3 runs (4 atoms, 196 k-points): from 6 s (bands at 8 k-points) to 9 s (bands at 99 k-points) on 4 vCPUs (AMD EPYC), summing to 22 s.", "r²SCAN+SOC single point with band energies (4 atoms, 108 k-points, with a search for the band edges over many further k-points): 6 s on 16 vCPUs (AMD EPYC).", "Together these used 6.9 vCPU-minutes.", "Of these, the runs added for a study of the band edges with spin–orbit coupling (methods run: r²SCAN, r²SCAN+SOC) used 3.7 vCPU-minutes.", "A calculation may also rest on runs that weren't added for it."]}}